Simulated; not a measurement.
{"material": "amorphous Ga₀.₉Hf₀.₁O₁.₃₃N₀.₁₅ on Ge", "family": "amorphous insulators on silicon, germanium and other cubic channels", "design": {"channel": "Ge", "host": "Ga", "guest": "Hf", "share": 0.1, "nitrogen": 0.1}, "what": "band alignment of amorphous Ga₀.₉Hf₀.₁O₁.₃₃N₀.₁₅ and Ge(001), as the mean of 10 stacks", "method": "A stack is periodic, with two abrupt interfaces on Ge(001), and has no native oxide, interlayer, hydrogen or fixed charge. The insulator has just enough extra anions to take the electrons of the faces' cut bonds. The insulator was melted and quenched between the faces by the learned potential PET-MAD, with every mass set to 25 u, under restraints that keep the channel whole, its back bonds free of anions, the anions apart and the film unpolarised. Then r²SCAN relaxed it for up to about eight steps at one k-point, with the channel's inner planes held, and lined up the two sides by the potentials at their atoms. The insulator's edges are medians over 6 cells of the glass alone, which PET-MAD quenched and r²SCAN relaxed. They are from PBE0 with 1/ε∞ of exact exchange, in one snapshot of PET-MAD's zero-point and 300 K vibrations. The channel's edges are HSE06's at r²SCAN's lattice, with the valence edge raised as spin–orbit coupling raises r²SCAN's. The code is our DFT code, but for the channel's lattice and spin–orbit shift and the glass's ε∞, which are VASP's. The optical permittivity is from r²SCAN in VASP.", "check_against_measurements": {"summary": "This method failed its check, against internal photoemission from one group on 12 channels and photoemission from seven groups on silicon. Between channels, a change in the insulator's conduction edge over the channel's valence edge was 0.68 eV off (root mean square), where 0.5 was allowed and predicting no change gives 0.70. A change of insulator was 0.69 eV off for electrons, against 0.64, and 0.87 for holes, against 0.92. Without silica, both were about twice as far off as predicting no change. Against internal photoemission, the conduction edges of insulators other than silica lay 0.5 eV too low on silicon, on average, and 0.5 eV too high on germanium. Barriers for holes were 0.7 eV too high on average, and Al₂O₃'s and HfO₂'s on silicon 0.9 to 2.3 eV too high. Nine of the alloy channels weren't compared, SiGe among them. The channel's gap, which the barrier for electrons subtracts, is unchecked, as are the density, the permittivity and the bonds.", "properties": {}}, "caveats": ["The potential feels no long-range field, and it sets where the ions near the interface end up, and so the interface's dipole. Melting eight pairs again in r²SCAN moved their mean barriers by up to 0.7 eV, and the standard errors leave that out.", "A stack has a gap if r²SCAN gives it over 0.3 eV at its one k-point. The others are averaged in, and the mean is unsound if they are the majority.", "By our own rule, a cell is partly crystallised if its cations' strongest Bragg peak is over half a perfect crystal's. Glassy ones have 0.15 to 0.4 of it, and some lie between.", "The hybrid's gaps of these glasses can miss those of real films by about 2 eV either way. Silica's is 9.9 eV against a measured 8.9 (Afanas'ev and Stesmans, 2000)."], "percent_of_stacks_with_a_gap": 100.0, "channel_gap_ev": 0.618, "values": {"electron_barrier_ev": 0.589, "hole_barrier_ev": 3.138, "insulator_gap_ev": 4.346, "density_g_cm3": 5.635, "optical_permittivity": 3.754}, "standard_errors_of_sampling": {"electron_barrier_ev": 0.104, "hole_barrier_ev": 0.11, "insulator_gap_ev": 0.049, "density_g_cm3": 0.044, "optical_permittivity": 0.022}, "standard_deviation_between_stacks_ev": 0.325, "with_the_glass_edges_from": {"r2scan": {"electron_barrier_ev": -0.066, "hole_barrier_ev": 2.032}, "hse06": {"electron_barrier_ev": 0.28, "hole_barrier_ev": 2.759}, "dielectric_dependent_pbe0_at_rest": {"electron_barrier_ev": 0.671, "hole_barrier_ev": 3.253}}, "partly_crystallised_but_counted_with_the_rest": {"stacks": "0 of 10", "cells_of_the_glass": "0 of 6"}, "definitions": "The barrier for holes is the channel's valence edge less the insulator's, and that for electrons is the insulator's conduction edge less the channel's. By our own rule, the glass's valence edge passes over one filled level for every 20 anions, which in oxides usually puts it 0.2 to 0.7 eV under the highest, and with nitrogen can put it further. Its conduction edge passes over up to as many empty levels that are spread over fewer than ten atoms.", "run_times": ["r²SCAN and HSE06 on the channel's crystal in our DFT code (8 atoms): 44 s on 16 vCPUs (Intel Xeon).", "melt, quench and vibrations of the glass with PET-MAD, 6 runs (124 atoms): 2,053 to 2,212 s each on 4 vCPUs (AMD EPYC).", "r²SCAN relaxation of the glass in our DFT code, 6 runs (124 atoms): 261 to 579 s each on 16 vCPUs (AMD EPYC, Intel Xeon).", "levels of the glass in our DFT code, once with HSE06 and twice with dielectric-dependent PBE0, 6 runs (124 atoms): 468 to 826 s each on 16 vCPUs (AMD EPYC, Intel Xeon).", "melt and quench of the insulator on the channel with PET-MAD, 10 runs (252 atoms): 632 to 1,482 s each on 16 vCPUs (AMD EPYC, Intel Xeon).", "r²SCAN relaxation of the stack in our DFT code, 10 runs (252 atoms): 307 to 1,088 s each on 16 vCPUs (AMD EPYC, Intel Xeon)."]}